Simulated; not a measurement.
{"formula": "La12Ni6O25", "space_group": "C222", "property": "orbital make-up of the electronic states", "method": {"name": "r²SCAN+U (U = 2.4 eV on Ni), with Löwdin's projections of the states", "program": "our DFT code", "known_error": "In our tests on eleven compounds of Cr to Ni, VASP's U, which acts on other orbitals than our DFT code's, gave the d states 1 to 9 points more of the valence edge, in one made the lowest empty state another band's, and moved the d states' centre up by up to 0.4 eV and the anion's p down by up to 0.6 in the five where those were compared, while another choice of orbitals often changes a share by 10 to 60% of itself."}, "notes": ["Our DFT code projects the states on free atoms' orbitals, made orthogonal by Löwdin's method, and our own script averages over energy, so counts and shares are approximate.", "A shell's centre is the mean energy of the middle 80% of its filled states, over all its element's atoms, and its marks are the means around their 10% and 90% points. Its count includes its share of the bonds, so a formally empty shell has one too.", "What a shell has below the lowest energy that is counted, as in the 2s bands of N, O and F, is left out, so its count can be short.", "Energies are from the Fermi level, and states are counted down to −12 eV. A shell may have gaps between its marks, so its centre is a mean and needn't be a level. Weight in a distant band can pull a mark far out, and the centre too.", "The U lowers the filled states of the shell that it acts on and raises the empty ones, so these figures depend on its size.", "Densities of states are of both spins, and are converged to about 5%, except beside narrow peaks and in dips. Those at the Fermi level are averaged over about 0.1 eV, so beside a steep edge they take in its tail.", "The rest of the states lies in shells that aren't named, such as most elements' outer s, or in no orbital, as between the atoms. Most metals' empty p shells aren't projected on, so their neighbours' counts and shares take in part of that weight.", "The d shell of La is wide enough to take in part of the neighbours' states, so its weight in the filled states and at the Fermi level can be too high.", "The f shell of La is empty in the free atom, so its count is mixed in from other states, and its weight in the filled states and at the Fermi level depends much on the projection.", "The remaining notes are on the crystal's structure and ground state.", "r²SCAN+U can choose the wrong magnetic order, or give one to a crystal that really has none."], "caution": "The crystal's structure or ground state is in some doubt; see the notes after the results.", "values": {"filled_shells": {"La 5d": {"electrons_per_atom": 1.2, "centre_eV": -3.24, "lower_mark_eV": -5.1, "upper_mark_eV": -1.7}, "La 4f": {"electrons_per_atom": 0.2, "centre_eV": -2.36, "lower_mark_eV": -4.3, "upper_mark_eV": -1.1}, "Ni 3d": {"electrons_per_atom": 8.1, "centre_eV": -3.64, "lower_mark_eV": -5.7, "upper_mark_eV": -1.4}, "O 2p": {"electrons_per_atom": 4.9, "centre_eV": -2.84, "lower_mark_eV": -5.2, "upper_mark_eV": -1.2}}, "states_at_the_fermi_level_per_eV_per_atom": 0.058, "mean_states_per_eV_per_atom_in_ranges_from_the_fermi_level": {"−1.5 to 0 eV": 0.41, "−0.3 to 0 eV": 0.075, "0 to 0.3 eV": 0.048, "0 to 1.5 eV": 0.031}, "shares_at_the_fermi_level_percent": {"O 2p": 62, "Ni 3d": 31, "La 5d": 1, "La 4f": 1, "the rest": 5}, "states_at_the_fermi_level_per_eV_per_atom_of_its_element": {"La 5d": 0.003, "La 4f": 0.002, "Ni 3d": 0.13, "O 2p": 0.063}}, "structure": {"cell": {"a": 5.522, "b": 38.131, "c": 5.446}, "sites": [["La", "8l", 0.2378, 0.1294, 0.7581], ["La", "8l", 0.2393, 0.2959, 0.251], ["La", "8l", 0.2487, 0.465, 0.7515], ["Ni", "4k", 0.25, 0.25, 0.7494], ["Ni", "8l", 0.2448, 0.4172, 0.2551], ["O", "2a", 0, 0, 0], ["O", "4g", 0, 0.0816, 0], ["O", "4g", 0, 0.2465, 0], ["O", "4g", 0, 0.4135, 0], ["O", "4h", 0, 0.084, 0.5], ["O", "4h", 0, 0.2462, 0.5], ["O", "4h", 0, 0.4059, 0.5], ["O", "8l", 0.1888, 0.4707, 0.3015], ["O", "8l", 0.2083, 0.1442, 0.2304], ["O", "8l", 0.2079, 0.3078, 0.7431]], "relaxed_in": "r²SCAN+U (U = 2.4 eV on Ni)", "starting_structure": "a calculated one from the Materials Project"}, "ground_state": {"method": "r²SCAN+U", "program": "our DFT code", "energy_above_hull_meV_per_atom": 24, "magnetic_order": "ferrimagnetic", "kind_of_order_is_decided_in_this_method": false}, "notes_on_the_results": {"notes": ["Within 1.5 eV of the Fermi level the density of states, per eV and atom and averaged over about 0.1 eV, is highest (0.99) at the lower end of that range. Within 1.5 eV of the Fermi level it is lowest (0.004) at the upper end of that range.", "The remaining notes are on the crystal's structure and ground state.", "The crystal's relaxation began in space group P1 with 43 atoms in the primitive cell, and ended within 0.03 Å of the higher symmetry of space group C222.", "The magnetic order is undecided, since the lowest states are too close to rank with confidence.", "The electrons with a U may settle in several states, and this is the lowest that a search found in this cell.", "The ground state's Fermi level lies about 1.5 eV below a gap of about 0.7 eV, with 2 holes between them for every 43 atoms.", "The crystal comes out as a metal with its U, which suits insulators: a U favours moments, and an order of charges or orbitals that would open a gap can be missed."]}, "run_times": {"this_property": ["Our DFT code, r²SCAN+U single point with density of states (43 atoms, 147 k-points, 576-point k-mesh for the density of states, spin-polarised): 19 min on 32 vCPUs (AMD EPYC)."]}}